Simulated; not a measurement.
{"material": "amorphous Sn₆₂In₃₈ oxide", "nominal_atomic_percent": {"In": 13.52, "O": 64.41, "Sn": 22.06}, "how_its_cells_were_made": "The learned potential PET-MAD-S 1.6 cooled 6 melts of about 103 atoms (starting temperature 3400 to 3700 K) at 75 to 82 K/ps, with its pressure corrected to DFT's, to 45% of their starting temperature, and then to 300 K in a few ps. VASP, in r²SCAN+rVV10 without spin, then relaxed each glass's atoms and volume at 0 K. Springs kept the hot anions from pairing. So fast a quench leaves more disorder than a real glass has, and the composition may really crystallise or unmix.", "cell": "Number 4 of 6. One cell's values scatter about the glass's.", "atoms_in_the_cell": {"In": 14, "O": 65, "Sn": 22}, "structure": {"method": "A learned potential's quench, last relaxed in r²SCAN+rVV10 by our DFT code.", "cubic_cell_side_angstrom": 10.831, "positions_angstrom": {"In": [[5.74, 8.05, 8.33], [0.2, 5.82, 1.18], [9.63, 9.02, 1.87], [4.3, 2.17, 4.29], [0.33, 3.25, 9.47], [0.14, 7.28, 4.2], [8.59, 0.77, 10.57], [7.45, 3.71, 8.71], [8.28, 9.79, 4.61], [2.98, 8.3, 0.86], [5.13, 5.58, 6.15], [3.52, 2.93, 1.01], [6.37, 8.8, 0.83], [1.65, 0.19, 8.04]], "O": [[5.46, 10.18, 8.13], [1.41, 6.6, 7.59], [6.06, 1.9, 8.88], [9.04, 5.61, 0.48], [1.22, 3.28, 5.3], [1.24, 5.65, 3.09], [7.09, 8.1, 4.06], [2.63, 4.22, 7.88], [8.2, 0.25, 8.6], [3.38, 1.27, 8.67], [9.16, 8.33, 5.99], [9.34, 6.96, 2.89], [0.96, 0.57, 5.87], [6.52, 0.15, 0.26], [2.6, 3.32, 2.94], [6.52, 10.34, 5.83], [4.17, 3.93, 10.06], [4.66, 9.07, 10.47], [6.37, 6.81, 9.93], [5.33, 6.19, 4.1], [4.4, 8.51, 5.51], [5.02, 2.02, 2.36], [8.12, 1.85, 1.51], [2.09, 9.87, 2.15], [0.17, 9.49, 8.11], [5.35, 9.74, 2.47], [7.71, 5.21, 5.19], [6.55, 6.98, 6.7], [7.95, 2.7, 6.73], [7.62, 4.29, 2.83], [10.6, 3.83, 7.45], [2.96, 9.61, 7.29], [8.02, 10.29, 2.62], [3.62, 0.88, 0.55], [3.74, 6.41, 0.01], [7.94, 8.31, 8.4], [10.34, 5.94, 5.68], [3.47, 7.39, 2.72], [4.92, 1.63, 6.45], [1.8, 10.28, 10.1], [10.36, 3.86, 1.89], [2.18, 7.85, 9.75], [8.45, 5.5, 8.33], [6.33, 6.82, 1.71], [1.41, 2.4, 0.27], [5.68, 4.26, 7.64], [0.52, 7.92, 1.09], [6.76, 1.7, 4.25], [1.6, 8.56, 5.0], [2.68, 6.01, 5.37], [10.24, 7.23, 9.38], [9.02, 0.31, 6.16], [0.08, 1.47, 8.31], [9.72, 2.65, 4.53], [4.04, 6.83, 7.77], [3.41, 0.25, 4.58], [10.31, 10.52, 0.39], [1.15, 5.02, 10.28], [10.4, 9.46, 3.75], [8.33, 8.53, 0.32], [4.48, 4.63, 1.91], [6.83, 4.12, 10.75], [4.29, 4.07, 4.92], [0.84, 1.18, 2.88], [9.09, 2.87, 10.02]], "Sn": [[9.16, 9.63, 7.56], [10.45, 2.01, 6.38], [2.66, 7.78, 6.5], [4.77, 0.22, 9.89], [0.45, 8.75, 9.99], [3.37, 5.34, 3.45], [1.43, 10.43, 4.1], [8.49, 3.75, 1.04], [5.08, 8.17, 3.67], [2.62, 5.95, 9.22], [1.16, 4.93, 6.46], [6.54, 0.8, 2.31], [7.84, 3.27, 4.65], [0.64, 3.16, 3.37], [8.51, 6.5, 6.61], [4.28, 2.99, 8.24], [6.91, 0.99, 7.16], [5.41, 5.46, 0.36], [4.46, 10.43, 6.22], [1.5, 0.53, 0.92], [8.41, 6.9, 9.89], [7.45, 6.26, 3.32]]}}, "density": {"method": "The volume that VASP's r²SCAN+rVV10 gave after the learned potential's quench.", "known_error": "It was 4% from the measured density (root mean square) in 45 oxide glasses and dense films.", "g_per_cm3": 6.87}, "thermal_conductivity": {"method": "Calculated by the harmonic theory of Allen and Feldman, in r²SCAN+rVV10 without spin, by our plane-wave PAW DFT code. That relaxed the cell's atoms again at its volume, to 0.003 eV/Å, and found its force constants by perturbation theory, at 500 eV and Γ. They were interpolated to 4×4×4 wavevectors, with the long-ranged forces of the Born charges. A mode's diffusivity sums its couplings to the others by the heat flux, and we gave that sum's delta function a Gaussian's standard deviation of 1.1 meV, which is four spacings of the lower half of the modes. The modes have Bose–Einstein statistics, and the structure is frozen at every temperature. Anharmonicity, the long free paths of sound waves, any electrons' heat and a film's interfaces are left out.", "known_error": "It usually reads low, and it failed its check on films. For about 55 bulk oxide glasses at room temperature, it gave a median 0.8 of the measured value, and 0.65 to 1.1 for eight in ten. About a quarter of those were measured as diffusivities, which we multiplied by our own heat capacities. For 19 oxide and nitride films the median was 0.8 too, but that range was 0.5 to 1.6, and it predicted the changes between one laboratory's films no better than assuming none. In–Zn and In–Ga–Zn oxides read 0.45 to 0.75, and no oxide of Hf or Zr could be checked. Other temperatures are nearly unchecked, and the cold values can be much lower still, as Si₃N₄'s was at 100 K.", "at_300_k_w_per_m_k": 0.862, "along_x_y_and_z_at_300_k_w_per_m_k": [0.792, 0.899, 0.895], "by_temperature_w_per_m_k": {"100 K": 0.467, "150 K": 0.623, "200 K": 0.732, "250 K": 0.809, "300 K": 0.862, "400 K": 0.927, "500 K": 0.963, "600 K": 0.984}}, "dielectric_response": {"method": "Perturbation theory in r²SCAN+rVV10 by our DFT code, on a shifted 2×2×2 mesh, with the ions' part from the harmonic modes at Γ. One soft mode can dominate that part in a cell.", "known_error": "These weren't themselves checked against measurements. In 356 oxide cells both constants were a median 2% above those of a method in VASP, whose static constant erred by about 25% against measured oxides. That one was 1.6 to 1.8 times too high for five of nine films with much La or Zr, and only 0.4 to 0.6 of the four highest measured constants, those of Nb₂O₅, SrTa₂O₆, LaLuO₃ and a bismuth borate.", "electronic_dielectric_constant": 4.49, "static_dielectric_constant": 20.1, "mean_born_charges_e": {"In": 3.4, "O": -2.13, "Sn": 4.13}}, "run_times": ["r²SCAN+rVV10 relaxation, perturbation theory with a field and Allen–Feldman sums in our DFT code (101 atoms): 805 s on 16 vCPUs (AMD EPYC)."]}